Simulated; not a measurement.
{"formula": "LaCo2As2", "space_group": "I4/mmm", "property": "surface energy and work function", "of": {"face": "(0 0 1)", "terminations": ["As, with 2 Co at 1.13 Å beneath it as cut", "La, with As at 1.47 Å beneath it as cut"]}, "method": {"name": "r²SCAN on a slab", "program": "dft", "known_error": "In our r²SCAN tests on four faces of Fe and Ni, work functions were 0.25 to 1.0 eV too low, and Fe's mean surface energy matched measurement; other magnets' are untested."}, "notes": ["Those differ slightly, which adds to the error of any difference between the runs, and can by itself fail a check.", "The slab was started in the crystal's magnetic order, and no other was tried at the face.", "The surface stress is rough: in our test on one face of a metal, it went from 0.8 to 1.9 N/m with the mesh and the thickness.", "The moments are sizes, for each element's outermost atoms, however deep those lie. Each is within a sphere whose radius is about 0.4 of its atom's shortest bond, so a change in that bond at the face changes the value by that alone.", "The cut breaks 24.1 La–As (3.23 Å) and 24.1 La–Co (3.30 Å) bonds per nm², for the two new faces together.", "The slab's two sides differ, so its energy and stress are their means, and any pair of numbers is in the order of the terminations.", "The slab is bare and stoichiometric. A learned potential (PET-OMat) chose its cut and starting positions, from which r²SCAN relaxed it, with its middle held. A reconstruction may have been missed, and no other thickness was tried.", "The remaining notes are on the crystal's structure and ground state.", "r²SCAN puts the magnetic metals Cr, Fe and Co too low in energy beside many of their compounds, so one that has been made can seem unstable, most of all where that element is among its competing phases.", "r²SCAN can give a metal moments that are too large, or that the real one lacks, and can choose the wrong order."], "caution": "The crystal's structure or ground state is in some doubt; see the notes after the results.", "structure": {"cell": {"a": 4.075, "c": 10.39}, "sites": [["La", "2a", 0, 0, 0], ["Co", "4d", 0, 0.5, 0.25], ["As", "4e", 0, 0, 0.359]], "relaxed_in": "r²SCAN", "starting_structure": "a calculated one from the Materials Project", "slab": {"atoms": 10, "thickness_A": 10.4, "surface_cell": {"a": 4.08, "b": 4.08, "gamma": 90.0}}}, "values": {"mean_surface_energy_J_per_m2": 1.05, "work_function_eV": [4.91, 2.53], "mean_tensile_surface_stress_averaged_over_directions_N_per_m": 0.6, "outer_atoms_move_out_from_slab_middle_A": [{"As": -0.05}, {"La": -0.38}], "moment_within_spheres_of_topmost_atoms_μB": [{"Co": 0.95}, {"Co": 1.09}], "their_moment_within_spheres_in_the_crystal_μB": [{"Co": 1.04}, {"Co": 1.04}]}, "ground_state": {"method": "r²SCAN", "program": "dft", "energy_above_hull_meV_per_atom": 59, "magnetic_order": "ferromagnetic"}, "notes_on_the_results": {"notes": ["Another cut of this face gives 1.0 J/m².", "The remaining notes are on the crystal's structure and ground state.", "Learned potentials relaxed some other structures of this formula and put them higher, and DFT didn't calculate them, so one may still be lower."]}, "run_times": {"this_property": ["The learned potential PET-OMat, first guess at the structure, which DFT may not use (5 atoms): 9 s on 4 vCPUs (Intel Xeon).", "The learned potential PET-OMat, screening and relaxations of candidate slabs, 3 runs (at most 96 atoms): from 20 s (1 face) to 83 s (12 faces) on 16 vCPUs (Intel Xeon), summing to 2.3 min.", "r²SCAN relaxation in a fixed cell, 3 runs (spin-polarised, cell with vacuum): from 21 s (10 atoms, 81 k-points, 4 steps) to 3.5 min (20 atoms, 45 k-points, 11 steps) on 16 vCPUs (AMD EPYC), summing to 6.3 min.", "r²SCAN single point, 10 runs (spin-polarised): from 17 s (10 atoms, 196 k-points, cell with vacuum) to 1.9 min (10 atoms, 1,274 k-points) on 16 vCPUs (AMD EPYC), summing to 11 min.", "r²SCAN relaxation in a fixed cell, 2 runs (spin-polarised, cell with vacuum): 4.5 min (15 atoms, 81 k-points, 4 steps) and 28 min (30 atoms, 36 k-points, 9 steps) on 16 vCPUs (AMD EPYC).", "Together these used 14 vCPU-hours.", "These runs were for 5 cuts of its faces together."]}}